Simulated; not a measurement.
{"formula": "AgMgGaTe3", "space_group": "Cm", "property": "band gap", "method": {"name": "HSE06, without phonons or spin–orbit coupling, but for the values that name the coupling", "program": "dft", "known_error": "In our tests on 80 compounds of Cu or Ag, HSE06 missed the measured gap by 0.35 eV on average, and was usually too narrow."}, "notes": ["The change that spin–orbit coupling makes to the gap is from HSE06 made self-consistent with it.", "Coordinates of k are in the reciprocal axes of the conventional cell."], "structure": {"cell": {"a": 14.784, "b": 4.408, "c": 6.409, "beta": 115.9}, "sites": [["Ag", "2a", 0, 0, 0], ["Mg", "2a", 0.328, 0, 0.3292], ["Ga", "2a", 0.6594, 0, 0.6423], ["Te", "2a", 0.1619, 0, 0.8896], ["Te", "2a", 0.4988, 0, 0.2574], ["Te", "2a", 0.8239, 0, 0.5852]], "relaxed_in": "r²SCAN+rVV10", "starting_structure": "a calculated one, made by putting other elements into a structure from the Materials Project or the Crystallography Open Database and relaxing it with the learned potential PET-OMat"}, "values": {"band_gap_eV": 1.06, "gap_type": "indirect, but nearly direct", "valence_top_at": "zone-boundary point k = (1, 0, 0)", "conduction_bottom_at": "Γ", "least_direct_gap_eV": 1.08, "least_direct_gap_at": "Γ", "band_gap_with_spin_orbit_eV": 0.97, "gap_type_with_spin_orbit": "direct, or nearly so", "least_direct_gap_with_spin_orbit_eV": 0.97}, "ground_state": {"method": "r²SCAN+rVV10", "program": "dft", "energy_above_hull_meV_per_atom": 31, "band_gap_eV": 0.6, "band_gap_with_spin_orbit_eV": 0.55, "magnetic_order": "none"}, "run_times": {"this_property": ["HSE06 single point with band energies, 2 runs (6 atoms, bands at 1 k-point): 15 s (30 k-points) and 20 s (72 k-points) on 16 vCPUs (AMD EPYC).", "HSE06 single point (6 atoms, 72 k-points): 60 s on 16 vCPUs (AMD EPYC).", "HSE06+SOC single point with band energies (6 atoms, 30 k-points, bands at 1 k-point): 1.7 min on 16 vCPUs (AMD EPYC).", "Together these used 52 vCPU-minutes."]}}